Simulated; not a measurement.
{"formula": "Nb2O3F3", "space_group": "R-3m", "property": "relaxed structure and formation energy", "method": {"name": "r²SCAN", "program": "dft", "known_error": "On oxides and halides in our tests, it missed measured formation enthalpies by 0.07 eV per atom and volumes by 1% on average. Its competing phases and elements may have used any of our builds. Put on one zero, their energies agreed within 0.13 meV per atom in nine of ten, but about one magnetic run in fifty ended in another state."}, "notes": ["A learned potential took the relaxation's first steps, and DFT finished it. No distortion of lower symmetry was looked for, except any that an order of spins or orbitals brings, so the crystal may be unstable against one.", "The hull is built from a list of measured and predicted phases of these elements, in the same method. Most of those were relaxed by a learned potential and then loosely by DFT, which in a few left the potential's cell as it was.", "In our tests the cohesive energies of 22 transition metals missed by 0.4 eV per atom on average, and a compound carries its elements' errors in proportion.", "The states at the Fermi level are averaged over about 0.1 eV.", "The formation energy is relative to bcc Nb, O₂ molecules and F₂ molecules."], "structure": {"cell": {"a": 5.608, "c": 13.742}, "sites": [["Nb", "6c", 0, 0, 0.2363], ["O", "9d", 0.5, 0, 0.5], ["F", "9e", 0.5, 0, 0]], "relaxed_in": "r²SCAN", "before_relaxation": {"source": "a guess, made by putting other elements into another crystal's structure, and relaxing or resizing it with learned potentials", "space_group": "R-3m", "cell": {"a": 5.608, "c": 13.773}, "sites": [["Nb", "6c", 0, 0, 0.2359], ["O", "9d", 0.5, 0, 0.5], ["F", "9e", 0.5, 0, 0]]}}, "values": {"formation_energy_eV_per_atom": -3.142, "energy_above_hull_meV_per_atom": 0, "cohesive_energy_eV_per_atom": 6.14, "band_gap_eV": 0.0, "states_at_fermi_level_per_eV_per_atom": 0.31, "unenhanced_sommerfeld_coefficient_mJ_per_K2_per_mol_of_atoms": 0.74, "density_g_per_cm3": 3.87, "volume_Å3_per_atom": 15.59, "magnetic_order": "none", "dimensions_of_bonding": 3, "is_polar": false, "nearest_neighbours_Å": {"Nb–O": 1.88, "Nb–F": 2.1}, "neighbours": {"Nb": "3 O at 1.88 Å and 3 F at 2.10 Å [NbO₃F₃ octahedron, angles 84 to 96°]", "O": "2 Nb at 1.88 Å (180° apart)", "F": "2 Nb at 2.10 Å (180° apart)"}, "shortest_distances_of_other_pairs_Å": {"Nb–Nb": 3.76}, "lowest_mixture_of_other_formulas": [{"formula": "NbO2F", "space_group": "P3_121", "share_of_atoms": 0.5, "formation_energy_eV_per_atom": -3.098, "structure_is_from": "our own calculations"}, {"formula": "Nb2O2F3", "space_group": "C2/c", "share_of_atoms": 0.292, "formation_energy_eV_per_atom": -3.029, "structure_is_from": "the Materials Project"}, {"formula": "NbOF3", "space_group": "Cmcm", "share_of_atoms": 0.208, "formation_energy_eV_per_atom": -3.263, "structure_is_from": "our own calculations"}], "energy_above_that_mixture_meV_per_atom": -30}, "notes_on_the_results": {"notes": ["Through its 3 O and 3 F, Nb shares corners with 6 Nb (Nb–O/F–Nb 180°).", "Another structure of this formula, one built by analogy with a form of V₂O₃F₃, in space group P1, lies 54 meV per atom above the crystal.", "The relaxed crystal is itself among the listed phases, one built by analogy with a form of Ru₂O₃F₃.", "Weak moments appear on a coarse mesh of k-points, but the finest leaves only a net 0.07 μB in its cell of 8 atoms, which counts as a trace."]}, "run_times": {"relaxation_and_ground_state": ["The learned potential PET-MAD, first guess at the structure, which DFT may not use (8 atoms): 9 s on 4 vCPUs (AMD EPYC).", "r²SCAN single point, 10 runs: from 7 s (8 atoms, 6×6×6 k-mesh, light settings) to 54 s (8 atoms, 9×9×9 k-mesh, spin-polarised) on 4 vCPUs (AMD EPYC), summing to 3.1 min.", "r²SCAN single point, 4 runs (16 atoms, 108 k-points, spin-polarised, light settings): 6 to 8 s each on 16 vCPUs (AMD EPYC), summing to 28 s.", "r²SCAN relaxation (8 atoms, 7×7×7 k-mesh, spin-polarised, 5 steps): 9 s on 16 vCPUs (AMD EPYC).", "r²SCAN relaxation (8 atoms, 7×7×7 k-mesh, 4 steps): 14 s on 4 vCPUs (AMD EPYC).", "r²SCAN single point with band energies (8 atoms, 7×7×7 k-mesh, bands at 189 k-points): 17 s on 4 vCPUs (AMD EPYC).", "Together these used 25 vCPU-minutes."]}}